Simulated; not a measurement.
{"formula": "WO3", "space_group": "P4/ncc", "property": "point defect", "of": {"defect": "O vacancy", "site": ["O", "4c", 0.25, 0.25, 0.4953]}, "method": {"name": "DD-RSH-CAM supercell at one k-point, with the atoms relaxed from where r²SCAN left them after a search in PBEsol, and corrected for its size", "program": "VASP 6.6.1, with our DFT code for the band gap and the permittivities, and pydefect 0.10.1 for the correction", "known_error": "Seven anion vacancies' levels were 0.2 eV from measured ones on average; those tests had no relaxation in the hybrid."}, "notes": ["An element's sites are numbered in the order in which the structure lists them.", "The remaining notes are on the crystal's structure and ground state.", "The gap in r²SCAN is typically 20 to 30% too narrow, by our tests."], "caution": "Some of these results are doubtful; see the notes after them.", "structure": {"origin_choice": 2, "cell": {"a": 5.221, "c": 7.947}, "sites": [["W", "4c", 0.25, 0.25, 0.2141], ["O", "4c", 0.25, 0.25, 0.4953], ["O", "8f", 0.0441, 0.9559, 0.25]], "relaxed_in": "r²SCAN", "starting_structure": "a calculated one from the Materials Project"}, "values": {"stable_charges": null, "transition_levels": null}, "ground_state": {"method": "r²SCAN", "program": "our DFT code", "energy_above_hull_meV_per_atom": 5, "magnetic_order": "none"}, "notes_on_the_results": {"notes": ["The perfect crystal gains by a distortion that a defect or a carrier set off in the larger supercell, so it is probably unstable at 0 K, and these numbers are for the undistorted form.", "Charges from +2 to 0 were calculated, in a supercell of 64 atoms whose images lie 10.4 Å apart. There, at one mean-value k-point, away from Γ, VASP relaxed ten defect structures with PBEsol, and then, with r²SCAN, the best at each charge that the defect held. A relaxation stops, often at its first step in the second functional, once it is predicted to gain under 4 meV more in the first or 8 meV in the second, and that gain is counted. One that runs out of steps may have up to 50 meV left. The size correction (after Kumagai and Oba) uses a static permittivity taken as 8 to over 200 by axis. In our DFT code's perturbation theory with r²SCAN a polar vibration is imaginary, at 128i cm⁻¹, so the crystal has no static permittivity of its own, and that vibration is taken as real and very soft. Each of two sites of O had its own search through the charges. The numbers here are for the site O1, on which the defect costs least in r²SCAN, to within 0.1 eV, in mid-gap.", "VASP then relaxed the perfect cell and two of the defect's structures in DD-RSH-CAM, on the same lattice. The perfect cell's atoms moved by up to 0.12 Å, which gained 0.67 eV, and the defect's structures were given the same moves beforehand. The valence-band top is the perfect cell's highest level, moved by r²SCAN's step from its k-point to the true top. The gap of 2.89 eV is DD-RSH-CAM's by our DFT code on r²SCAN's structure, less the 0.23 eV by which relaxing narrowed it at the cell's k-point. These values leave out spin–orbit coupling, which narrows the ground state's gap by 0.04 eV. DD-RSH-CAM's share of exact exchange falls from 100% at short range to 17% at long range, which is the inverse of the crystal's electronic permittivity, and is half way between at 0.4 Å. Where a band edge is made of d levels whose shell isn't full, DD-RSH-CAM's gap can be far too wide: by 1 to 3 eV in the monoxides from MnO to NiO (Liu et al., 2020, J. Phys.: Condens. Matter 32, 015502). In our tests it is 0.7 eV too wide in TiO₂, whose shell is empty, and in LiCoO₂, whose cobalt has no moment, it is 6.5 eV where HSE06 gives 4.2.", "With r²SCAN, VASP also ran the states that are stable or nearly so in a larger supercell, of 160 atoms whose images lie 14.1 Å apart, but at a charge of +2, a distortion arises there by which the perfect crystal itself gains 0.74 eV. So they all keep the first cell's energies, of which that state's is less sure than usual.", "Its levels in DD-RSH-CAM aren't settled, since the perfect crystal itself gains 0.22 eV in that hybrid, on r²SCAN's lattice, by the distortion that the defect sets off.", "Counting from the valence-band top, the study from r²SCAN's energies, in HSE06's gap of 2.3 eV, has (+2/+1) shallow, under 0.01 eV from the conduction-band bottom by a hydrogen-like model; (+1/0) shallow, under 0.01 eV from the conduction-band bottom by a hydrogen-like model.", "These further numbers aren't settled. By DD-RSH-CAM's own states, at +2 and +1, the charge is +2 throughout the gap.", "The remaining notes are on the crystal's structure and ground state.", "The crystal lies 5 meV per atom above another structure of this formula, a measured one (COD 2106293) in space group P-1."]}, "run_times": {"this_property": ["Our DFT code, r²SCAN DFPT permittivity and Born charges with their ground state (16 atoms, 64 k-points, 216-point k-mesh for the density and further k-points of its own for the field's response): 56 s on 16 vCPUs (AMD EPYC).", "Our DFT code, RPA@r²SCAN dielectric matrix at one q-point with its ground state (16 atoms, 4 k-points, 904 empty bands, 150 eV screening cutoff): 17 s on 16 vCPUs (AMD EPYC).", "Our DFT code, DD-RSH-CAM single point (16 atoms, 75 k-points): 42 s on 16 vCPUs (AMD EPYC).", "Our DFT code, DD-RSH-CAM's screened stand-in single point with band energies (16 atoms, 75 k-points, bands at 5 k-points): 1.7 min on 16 vCPUs (AMD EPYC).", "Our DFT code, HSE06 single point with band energies (16 atoms, 75 k-points, bands at 5 k-points): 72 s on 16 vCPUs (AMD EPYC).", "Our DFT code, r²SCAN single point with band energies (16 atoms, 108 k-points, bands at 4 k-points): 8 s on 4 vCPUs (AMD EPYC).", "Our DFT code, r²SCAN DFPT Γ-point phonons, permittivity and Born charges with their ground state (16 atoms, 64 k-points, 216-point k-mesh for the density and further k-points of its own for the field's response): 74 s on 16 vCPUs (AMD EPYC).", "pydefect, finite-size charge corrections, 14 runs: 3 to 5 s each on 4 vCPUs (AMD EPYC), summing to 56 s.", "Its runs, timed or not, include those on the perfect crystal, and the semilocal search for the defect's structures."]}}